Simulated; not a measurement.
{"formula": "AgCrTiS4", "space_group": "P2", "property": "magnetic ground state among collinear orders", "method": {"name": "r²SCAN", "program": "dft", "known_error": "On insulators without a U in our tests, it told rightly whether a magnet has a net moment or is an antiferromagnet in 124 of 135, missed measured ordered moments by 0.4 μB on average, and gave an order to 9 of 22 that really have none. Its competing phases and elements may have used any of our builds. Put on one zero, their energies agreed within 0.13 meV per atom in nine of ten, but about one magnetic run in fifty ended in another state."}, "notes": ["The moments are spins alone, and a site's is that within a sphere whose radius is about 0.4 of its atom's shortest bond.", "A label such as Cr1 counts that element's sites, in the structure's order."], "caution": "Some of these results are doubtful; see the notes after them.", "values": {"magnetic_order": "antiferromagnetic", "kind_of_order_is_decided_in_this_method": true, "net_moment_μB_per_formula_unit": 0.0, "site_moments_μB": {"Cr1": [2.7, -2.7], "Cr2": [2.68, -2.68], "S2": [0.04, -0.04], "S3": [0.04, -0.04]}, "list_of_orders": [{"order": "the ground state's order (spins opposed in none of the Cr1–Cr2 pairs at 3.48 Å, all at 5.97 Å and all of the Cr1–Cr1 pairs at 6.46 Å)", "energy_meV_per_magnetic_atom": -5.2}, {"order": "spins opposed in none of the Cr1–Cr2 pairs at 3.48 Å, all at 5.97 Å and none of the Cr1–Cr1 pairs at 6.46 Å", "energy_meV_per_magnetic_atom": -4.1}, {"order": "spins opposed in none of the Cr1–Cr2 pairs at 3.48 Å, none at 5.97 Å and all of the Cr1–Cr1 pairs at 6.46 Å", "energy_meV_per_magnetic_atom": -1.6}, {"order": "parallel spins", "energy_meV_per_magnetic_atom": 0}, {"order": "spins opposed in all of the Cr1–Cr2 pairs at 3.48 Å, none at 5.97 Å and none of the Cr1–Cr1 pairs at 6.46 Å", "energy_meV_per_magnetic_atom": 3.0}]}, "structure": {"cell": {"a": 5.994, "b": 6.936, "c": 6.457, "beta": 93.1}, "sites": [["Ag", "1a", 0, 0, 0], ["Ag", "1a", 0, 0.4867, 0], ["Cr", "1b", 0, 0.4827, 0.5], ["Cr", "1d", 0.5, 0.2267, 0.5], ["Ti", "1b", 0, 0.9888, 0.5], ["Ti", "1d", 0.5, 0.7178, 0.5], ["S", "2e", 0.1786, 0.7289, 0.7163], ["S", "2e", 0.1825, 0.2332, 0.7127], ["S", "2e", 0.321, 0.4753, 0.2893], ["S", "2e", 0.3246, 0.9783, 0.2885]], "relaxed_in": "r²SCAN", "starting_structure": "a calculated one from the Alexandria database"}, "ground_state": {"method": "r²SCAN", "program": "dft", "energy_above_hull_meV_per_atom": 17}, "notes_on_the_results": {"notes": ["By their coarse meshes of k-points, the list's energies can be several meV off.", "Another structure of this formula, one from the Materials Project in space group I2_12_12_1, lies 13 meV per atom below the crystal.", "Spins are parallel out to 3.48 Å, and opposed in all of the Cr1–Cr2 pairs at 5.97 Å and in none of the Cr1–Cr1 pairs at 5.99 Å. The spins form (011) layers 1.2 to 3.5 Å apart, two up and two down.", "This is the lowest state found from 13 collinear starts. The list's distances and energies, per Cr, are from rougher runs with fewer k-points, on the structure relaxed from parallel spins. With the full k-points, and relaxed only where that promised a gain, this state lies 5.3 meV per Cr below parallel spins. Relaxing this order promised next to no gain, so its structure is the one to which the parallel start relaxed. The list leaves out further states, from +3.4 up.", "Without a U, the gap in r²SCAN of a compound with moments on an open d shell can be several times too narrow."]}}